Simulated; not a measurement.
{"formula": "Ca8RhBi2", "space_group": "C2/m", "property": "relaxed structure and formation energy", "method": {"name": "r²SCAN", "program": "our DFT code", "known_error": "On alloys and other crystals with few anions or none in our tests, it missed measured formation enthalpies by 0.05 eV per atom and volumes by 1.5% on average. Its competing phases and elements may have used any of our builds. Put on one zero, their energies agreed within 0.13 meV per atom in nine of ten, but about one magnetic run in fifty ended in another state."}, "notes": ["A learned potential took the relaxation's first steps, and DFT finished it. No distortion of lower symmetry was looked for, except any that an order of spins or orbitals brings, so the crystal may be unstable against one.", "The values with spin–orbit coupling rest on a further run, with no atom moved and the spins started along c. All the others leave it out. In our tests on six compounds, our DFT code and VASP differed by 0.01 eV per atom on average in the coupling's effect on the formation energy.", "The hull is built from a list of measured and predicted phases of these elements, in the same method. Most of those were relaxed by a learned potential and then loosely by DFT, which in a few left the potential's cell as it was.", "In our tests the cohesive energies of 22 transition metals missed by 0.4 eV per atom on average, and a compound carries its elements' errors in proportion.", "Without spin–orbit coupling, which lowers free atoms of Tl, Pb, Bi and Po, the cohesive energy is too high.", "The states at the Fermi level are averaged over about 0.1 eV.", "A label such as Ca1 counts that element's sites, in the structure's order.", "The formation energy is relative to fcc Ca, fcc Rh and rhombohedral Bi.", "Our list of phases has no other structure of this formula, so none was compared.", "r²SCAN can give a metal moments that are too large, or that the real one lacks, and can choose the wrong order."], "caution": "Some of these results are doubtful; see the notes after them.", "values": {"formation_energy_eV_per_atom": -0.517, "energy_above_hull_meV_per_atom": 106, "cohesive_energy_eV_per_atom": 2.94, "band_gap_eV": 0.0, "states_at_fermi_level_per_eV_per_atom": 0.38, "unenhanced_sommerfeld_coefficient_mJ_per_K2_per_mol_of_atoms": 0.9, "density_g_per_cm3": 3.94, "volume_Å3_per_atom": 32.28, "magnetic_order": "ferromagnetic", "kind_of_order_is_decided_in_this_method": false, "net_moment_μB_per_formula_unit": 1.52, "formation_energy_with_spin_orbit_eV_per_atom": -0.502, "band_gap_with_spin_orbit_eV": 0.0, "states_at_fermi_level_with_spin_orbit_per_eV_per_atom": 0.39, "dimensions_of_bonding": 3, "is_polar": false, "nearest_neighbours_Å": {"Ca–Rh": 2.92, "Ca–Bi": 3.29}, "neighbours": {"Ca1": "1 Rh at 3.00 Å, 8 Ca at 3.53 to 3.94 Å and 2 Bi at 3.63 Å", "Ca2": "1 Rh at 2.92 Å, 3 Bi (2 at 3.32 and 1 at 3.54 Å) and 7 Ca at 3.48 to 3.89 Å", "Ca3": "4 Bi (1 at 3.29, 2 at 3.35 and 1 at 3.87 Å) and 8 Ca at 3.54 to 3.94 Å", "Ca4": "2 Rh at 3.05 Å, 5 Ca (1 at 3.18, 2 at 3.48 and 2 at 3.53 Å) and 1 Bi at 3.35 Å", "Rh": "8 Ca (2 at 2.92, 2 at 3.00 and 4 at 3.05 Å) [cube]", "Bi": "10 Ca at 3.29 to 3.87 Å"}, "lowest_mixture_of_other_formulas": [{"formula": "Ca2Bi", "space_group": "I4/mmm", "share_of_atoms": 0.545, "formation_energy_eV_per_atom": -0.932, "structure_is_from": "the Materials Project"}, {"formula": "Ca5Rh", "space_group": "Pnma", "share_of_atoms": 0.273, "formation_energy_eV_per_atom": -0.215, "structure_is_from": "the Materials Project"}, {"formula": "Ca3Rh", "space_group": "Pnma", "share_of_atoms": 0.182, "formation_energy_eV_per_atom": -0.305, "structure_is_by_analogy": true}], "energy_above_that_mixture_meV_per_atom": 106}, "structure": {"cell": {"a": 20.171, "b": 5.201, "c": 7.046, "beta": 106.11}, "sites": [["Ca", "4i", 0.0858, 0, 0.4224], ["Ca", "4i", 0.1419, 0, 0.9729], ["Ca", "4i", 0.2837, 0, 0.6944], ["Ca", "4i", 0.474, 0, 0.1937], ["Rh", "2a", 0, 0, 0], ["Bi", "4i", 0.3161, 0, 0.2623]], "relaxed_in": "r²SCAN", "before_relaxation": {"source": "a calculated one from the Alexandria database", "space_group": "C2/m", "cell": {"a": 19.111, "b": 5.435, "c": 7.201, "beta": 107.67}, "sites": [["Ca", "4i", 0.0888, 0, 0.4091], ["Ca", "4i", 0.1409, 0, 0.9413], ["Ca", "4i", 0.2975, 0, 0.7239], ["Ca", "4i", 0.4792, 0, 0.2024], ["Rh", "2a", 0, 0, 0], ["Bi", "4i", 0.3105, 0, 0.2825]]}}, "notes_on_the_results": {"notes": ["A rougher run with slight opposed spins ended close enough in energy to parallel spins that those may not be the lowest, so the kind of order isn't decided."]}, "run_times": {"relaxation_and_ground_state": ["The learned potential PET-MAD, first guess at the structure, which DFT may not use (11 atoms): 13 s on 4 vCPUs (Intel Xeon).", "Our DFT code, r²SCAN single point, 2 runs (11 atoms): 14 s (36 k-points, spin-polarised) and 15 s (120 k-points, light settings) on 4 vCPUs (AMD EPYC).", "Our DFT code, r²SCAN single point, 11 runs (spin-polarised): from 11 s (11 atoms, 120 k-points, light settings) to 2.0 min (22 atoms, 140 k-points) on 16 vCPUs, summing to 6.5 min.", "Our DFT code, r²SCAN relaxation, 3 runs (spin-polarised): from 24 s (11 atoms, 120 k-points, 2 steps) to 1.8 min (22 atoms, 60 k-points, 5 steps) on 16 vCPUs (AMD EPYC), summing to 3.3 min.", "Our DFT code, r²SCAN single point with band energies (11 atoms, 280 k-points, bands at 180 k-points, spin-polarised): 43 s on 16 vCPUs (AMD EPYC).", "Our DFT code, r²SCAN single point with density of states (11 atoms, 64 k-points, 512-point k-mesh for the density of states, spin-polarised): 24 s on 16 vCPUs (AMD EPYC).", "Our DFT code, r²SCAN+SOC single point with density of states (11 atoms, 64 k-points, 512-point k-mesh for the density of states): 95 s on 16 vCPUs (AMD EPYC).", "Together these used 3.4 vCPU-hours."]}}